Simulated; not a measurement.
{"property": "energy of a planar fault", "host": "Au", "host_structure": "fcc", "fault": "intrinsic stacking fault on (1 1 1)", "series": ["The intrinsic stacking fault on (1 1 1) in fcc crystals", "Planar faults in fcc Au"], "definition": "The energy is the excess over the perfect crystal, for each unit of the fault's area.", "method": "r²SCAN, with plane waves and PAW, in a periodic cell of 11 atoms with no vacuum, and one fault in its 26 Å. The stacking defines the structure, so none was searched for. The atoms and the cell relaxed along the normal, keeping the threefold symmetry. The plane waves faded out smoothly about a cutoff of 420 eV, with Gaussian smearing of 0.2 eV, and energies are taken to zero width. It was relaxed on 21×21×3 k-points, and its energy is on 38×38×5. The DFT code's search for lower electronic states ran on each final structure, and included magnetic ones. PBEsol, RPBE and LDA repeated it as single points on r²SCAN's structures, at 330, 330 and 330 eV. The structures were scaled by 0.990 for PBEsol, 1.018 for RPBE and 0.981 for LDA, which brings the pure host to that functional's own volume. There is no spin–orbit coupling, and no vibration or temperature. Neighbours are listed out to 3.56 Å, or to 1.22 times the nearest one's distance if that is more.", "known_errors": "Against measured intrinsic faults in eight fcc metals, three of them from compilations, the median error was 7% (11 mJ/m²) in r²SCAN, 9% in PBEsol and 21% in RPBE. Other stackings weren't checked, nor any hcp metal but Co. Cells half as long again moved 14 faults' energies by 1.2 mJ/m² (0.5%) on average, and at most by 9 (2.5%). A metal's expansion is an estimate, corrected by the finer mesh's stress and a guessed stiffness, and can differ by 0.05 Å from its relaxed structure's.", "fault_energy_mJ_per_m2": {"r2SCAN": 30.8, "PBEsol": 32.4, "RPBE": 25.1, "LDA": 33.2}, "agreement": "The methods agree on the sign. They span 8.1, or 27% of their mean size.", "at_the_fault_r2SCAN": {"energy_for_each_cell_of_the_plane_meV": 14.2, "area_of_that_cell_ang2": 7.37, "on_the_coarser_mesh_mJ_per_m2": 27.7, "expansion_along_the_normal_ang": 0.04, "before_relaxing_mJ_per_m2": 35.5, "layers_by_cubic_or_hexagonal_stacking": "ccccchhcccc", "nearest_inequivalent_atoms": [{"element": "Au", "height_ang": -3.59, "stacking": "cubic", "neighbours_ang": "9 Au at 2.916, 3 Au at 2.925", "bader_charge_e": 0.0}, {"element": "Au", "height_ang": -1.2, "stacking": "hexagonal", "neighbours_ang": "6 Au at 2.916, 3 Au at 2.925, 3 Au at 2.935", "bader_charge_e": 0.0}]}, "perfect_crystal_r2SCAN": {"space_group": "Fm-3m (225)", "unstrained_cell_to_which_the_indices_refer": {"a_ang": 4.124, "b_ang": 4.124, "c_ang": 4.124, "alpha": 90.0, "beta": 90.0, "gamma": 90.0}, "bulk_modulus_at_fixed_shape_and_sites_GPa": 154, "atoms": [{"element": "Au", "neighbours_ang": "12 Au at 2.916", "bader_charge_e": 0.0}]}, "structure_r2SCAN": {"space_group": "P-3m1 (164)", "cell_ang": [[2.916, 0.0, 0.0], [1.458, 2.526, 0.0], [0.0, 0.0, 26.241]], "atoms_ang": ["Au 0.000 0.000 -0.021", "Au 2.916 1.684 2.360", "Au 1.458 0.842 4.741", "Au 0.000 0.000 7.123", "Au 2.916 1.684 9.505", "Au 1.458 0.842 11.897", "Au 2.916 1.684 14.301", "Au 1.458 0.842 16.693", "Au 0.000 0.000 19.075", "Au 2.916 1.684 21.457", "Au 1.458 0.842 23.839"]}, "run_times": ["r²SCAN relaxation of the perfect crystal, in the DFT code (1 atoms): 12 s on 8 vCPUs (AMD EPYC).", "r²SCAN relaxation of a fault, with single points of it and of the perfect crystal, in the DFT code (11 atoms): 203 s on 16 vCPUs (AMD EPYC).", "PBEsol search for the perfect crystal's volume, in the DFT code (1 atoms): 5 s on 8 vCPUs (AMD EPYC).", "PBEsol single points on r²SCAN's structures, in the DFT code (11 atoms): 79 s on 16 vCPUs (AMD EPYC).", "RPBE search for the perfect crystal's volume, in the DFT code (1 atoms): 5 s on 8 vCPUs (AMD EPYC).", "RPBE single points on r²SCAN's structures, in the DFT code (11 atoms): 83 s on 16 vCPUs (AMD EPYC).", "LDA search for the perfect crystal's volume, in the DFT code (1 atoms): 4 s on 8 vCPUs (AMD EPYC).", "LDA single points on r²SCAN's structures, in the DFT code (11 atoms): 76 s on 16 vCPUs (AMD EPYC)."]}